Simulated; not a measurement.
{"formula": "Th4NpS10", "space_group": "I4/m", "property": "altermagnetism and spin splitting", "method": {"name": "r²SCAN", "program": "dft", "known_error": "Its classing of a given order agreed with a second analysis for all 137 antiferromagnets in our tests, so it is as sure as the calculated order and structure."}, "notes": ["These values belong to the calculated collinear order, which may well not be the real one, and another order would have others.", "The values leave out spin–orbit coupling.", "The remaining notes are on the crystal's structure and ground state.", "A partly filled 5f shell has several states in r²SCAN, and a calculation can end in one that is up to 0.1 eV per atom above the lowest, with another gap and another ranking of the magnetic orders.", "The moments on neptunium are the spins alone, without the orbital moment, which opposes the spin and is usually as large or larger. The real moments on neptunium, and their order, may be quite different, or they may vanish.", "r²SCAN puts the filled 5f levels of neptunium too high and the empty ones too low, so the real gap may be much wider than r²SCAN's.", "With spin–orbit coupling a gap in r²SCAN is usually too narrow, so it needn't be nearer the real one than the gap without.", "r²SCAN can choose the wrong magnetic order, or give one to a crystal that really has none."], "structure": {"cell": {"a": 10.505, "c": 6.647}, "sites": [["Th", "8h", 0.201, 0.3999, 0], ["Np", "2a", 0, 0, 0], ["S", "4d", 0, 0.5, 0.25], ["S", "16i", 0.0991, 0.1969, 0.246]], "relaxed_in": "r²SCAN", "starting_structure": "a calculated one from the Alexandria database"}, "values": {"is_altermagnet": false, "largest_spin_moment_within_a_sphere_μB": 2.98}, "ground_state": {"method": "r²SCAN", "program": "dft", "energy_above_hull_meV_per_atom": 9, "magnetic_order": "antiferromagnetic"}, "notes_on_the_results": {"notes": ["In the calculated order, spins are opposed in all of the Np–Np pairs at 6.65 Å and in half at 8.14 Å. The real crystal's pattern can be another.", "It isn't an altermagnet, since a translation takes one spin's atoms to the other's, which makes the two spins' bands the same at every k-point. None of the orders that were searched is one."]}}